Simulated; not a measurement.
{"formula": "CeScSi3", "space_group": "Cmcm", "property": "magnetic ground state among collinear orders", "method": {"name": "r²SCAN", "program": "dft", "known_error": "On compounds of Ce, Yb and the actinides in our tests, it told rightly whether a magnet has a net moment or is an antiferromagnet in 29 of 41, and gave moments to 30 of 43 that have no magnetic order. Its competing phases and elements may have used any of our builds. Put on one zero, their energies agreed within 0.13 meV per atom in nine of ten, but about one magnetic run in fifty ended in another state."}, "notes": ["The moments are spins alone, and a site's is that within a sphere whose radius is about 0.4 of its atom's shortest bond.", "r²SCAN leaves the 4f electron of trivalent Ce at the Fermi level, which can make an insulator a metal. A partly filled 4f shell has several states in r²SCAN, and a calculation can end in one that is up to 0.1 eV per atom above the lowest.", "r²SCAN can give a metal moments that are too large, or that the real one lacks, and can choose the wrong order.", "The moment on Ce is the spin alone, without the orbital moment, which opposes the spin and is usually larger."], "caution": "Some of these results are doubtful; see the notes after them.", "structure": {"cell": {"a": 4.127, "b": 24.176, "c": 3.876}, "sites": [["Ce", "4c", 0, 0.0735, 0.25], ["Sc", "4c", 0, 0.7964, 0.25], ["Si", "4c", 0, 0.3759, 0.25], ["Si", "4c", 0, 0.4736, 0.25], ["Si", "4c", 0, 0.6834, 0.25]], "relaxed_in": "r²SCAN", "starting_structure": "a calculated one from the Alexandria database"}, "values": {"magnetic_order": "antiferromagnetic", "kind_of_order_is_decided_in_this_method": true, "net_moment_μB_per_formula_unit": 0.0, "site_moments_μB": {"Ce": [0.7, -0.7]}, "list_of_orders": [{"order": "spins opposed in none of the Ce–Ce pairs at 3.88 Å, all at 4.04 Å, none at 4.13 Å and none at 8.99 Å", "energy_meV_per_magnetic_atom": -7.8}, {"order": "the ground state's order (spins opposed in all of the Ce–Ce pairs at 3.88 Å, half at 4.04 Å, none at 4.13 Å and half at 8.99 Å)", "energy_meV_per_magnetic_atom": -7.2}, {"order": "spins opposed in all of the Ce–Ce pairs at 3.88 Å, half at 4.04 Å, all at 4.13 Å and half at 8.99 Å", "energy_meV_per_magnetic_atom": -4.7}, {"order": "spins opposed in none of the Ce–Ce pairs at 3.88 Å, none at 4.04 Å, none at 4.13 Å and all at 8.99 Å", "energy_meV_per_magnetic_atom": -4.1}, {"order": "parallel spins", "energy_meV_per_magnetic_atom": 0}]}, "ground_state": {"method": "r²SCAN", "program": "dft", "energy_above_hull_meV_per_atom": 23}, "notes_on_the_results": {"notes": ["By their coarse meshes of k-points, the list's energies can be several meV off.", "Spins are opposed in all of the Ce–Ce pairs at 3.88 Å and in half at 4.05 Å. The spins form (001) layers 1.9 Å apart, two up and two down.", "This is the lowest state found from ten collinear starts. The list's distances and energies, per Ce, are from rougher runs with fewer k-points, on the structure relaxed from parallel spins. With the two compared states relaxed and with the full k-points, this state lies 8.3 meV per Ce below parallel spins. The order that is lowest in the list ends 1.8 meV per Ce above this one. The list leaves out further states, from +0.7 up.", "In its magnetic order, a distortion strains the crystal by up to 0.3%, which is averaged out in the structure that is given."]}}